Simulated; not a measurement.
{"formula": "MgMnSi2O6", "space_group": "C2/c", "property": "refractive index and optical absorption", "method": {"name": "r²SCAN+U by independent particles, moved to HSE06's gap, without excitons, local fields, phonons or spin–orbit coupling", "program": "dft", "known_error": "We have no test on magnets, and in our tests on 54 other crystals with direct gaps over 1.2 eV, it missed the refractive index measured below the gap by 3% on average."}, "notes": ["In a magnet one shift for all transitions is crude, and those within an ion's own shell, which colour many such crystals, are missing.", "The onsets share the error of HSE06's gap. We have no test on such salts of divalent manganese, and in our tests on ten ionic halides without moments, to which it gave 4 to 6 eV, HSE06 was 1.1 to 2.6 eV narrower than the measured band gap.", "The remaining notes are on the crystal's structure and ground state.", "In our tests on oxides of divalent Mn or Ni, the gap in r²SCAN with a U was mostly too narrow, by up to 1.8 eV.", "r²SCAN+U can choose the wrong magnetic order, or give one to a crystal that really has none."], "structure": {"cell": {"a": 10.208, "b": 8.99, "c": 5.394, "beta": 112.45}, "sites": [["Mg", "4e", 0, 0.2588, 0.25], ["Mn", "4e", 0, 0.8977, 0.25], ["Si", "8f", 0.2065, 0.4125, 0.6916], ["O", "8f", 0.1193, 0.2608, 0.6426], ["O", "8f", 0.1225, 0.0979, 0.1764], ["O", "8f", 0.1542, 0.5261, 0.8768]], "relaxed_in": "r²SCAN+U (U = 1.7 eV on Mn)", "starting_structure": "a calculated one from the Materials Project"}, "values": {"refractive_index_at_long_wavelengths": 1.65, "electronic_permittivity": 2.73, "refractive_index_at_589_nm": 1.67, "refractive_index_at_589_nm_by_polarisation": {"at 28° from a": 1.66, "along b": 1.67, "at 50° from c": 1.67}, "birefringence_at_long_wavelengths": 0.011, "birefringence_at_589_nm": 0.011, "abbe_number": 65, "onset_of_direct_absorption_at_1_per_μm_eV": 5.72, "onset_above_band_gap_eV": 1.18, "onset_of_direct_absorption_at_10_per_μm_eV": 7.65, "direct_absorption_at_589_nm_per_μm": 0, "efficiency_of_an_ideal_solar_cell_0.5_μm_thick_by_direct_absorption_percent": 0.0}, "measured": ["Measured on MnMgSi2O6 (kanoite, P21/c): refractive index 1.728 (at 589 nm, greatest principal value, natural, Mn1.02Mg0.88Fe0.10).", "Measured on MnMgSi2O6 (kanoite, P21/c): refractive index 1.717 (at 589 nm, middle principal value, natural, Mn1.02Mg0.88Fe0.10).", "Measured on MnMgSi2O6 (kanoite, P21/c): refractive index 1.715 (at 589 nm, least principal value, natural, Mn1.02Mg0.88Fe0.10)."], "ground_state": {"method": "r²SCAN+U", "program": "dft", "energy_above_hull_meV_per_atom": 33, "magnetic_order": "antiferromagnetic"}, "notes_on_the_results": {"notes": ["Every transition is moved up by 1.01 eV, which makes the least direct gap 4.64 eV, as in HSE06. The band gap in HSE06 is 4.53 eV, and without phonons nothing is absorbed between the two.", "The transition across r²SCAN+U's least direct gap, at Γ, is forbidden or nearly so: its Kane energy 2|p|²/m is under 0.01 eV. The first transition at that point whose mean Kane energy is 1 eV or more lies 2.62 eV higher.", "Direct absorption that is under 1 per μm, but can still matter in a thick piece, begins at the least direct gap of 4.64 eV.", "Some polarisation reaches 1 per μm at 5.57 eV, and at 5.88 eV all of them do, a spread of 0.31 eV. The first polarisation lies at 18° from c and the last at 39° from a, 88° apart.", "The remaining notes are on the crystal's structure and ground state.", "The crystal lies 33 meV per atom above another structure of this formula, one from the Materials Project in space group Pbca."]}, "run_times": {"this_property": ["HSE06 single point with band energies (20 atoms, 30 k-points, bands at 4 k-points, spin-polarised): 66 s on 16 vCPUs (AMD EPYC).", "r²SCAN+U single point with independent-particle optics, 2 runs (20 atoms, 175 k-points, spin-polarised): 54 s (1 k-point for the optics, 43 empty bands) and 12 min (63 empty bands) on 16 vCPUs (AMD EPYC).", "Together these used 3.7 vCPU-hours."]}}